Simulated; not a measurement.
{"formula": "Zr2NiRuBi2", "space_group": "I-42d", "property": "electronic permittivity and Born charges", "method": {"name": "HSE06 perturbation theory, with the ions held, on the structure from r²SCAN", "program": "dft", "known_error": "In our tests of HSE06 on 19 crystals without moments, the electronic permittivity was typically 2% from the measured one, and at worst 35% too low."}, "notes": ["The structure's stability wasn't tested in HSE06.", "The values leave out spin–orbit coupling.", "The remaining notes are on the crystal's structure and ground state.", "Without spin–orbit coupling, the gap in r²SCAN of a compound of Pb, Bi or Po can be far wider than the real one, as it is in PbTe and Bi₂Te₃."], "caution": "Some of these results are doubtful; see the notes after them.", "structure": {"cell": {"a": 6.333, "c": 12.638}, "sites": [["Zr", "8d", 0.2538, 0.25, 0.125], ["Ni", "4a", 0, 0, 0], ["Ru", "4b", 0, 0, 0.5], ["Bi", "8d", 0.7592, 0.25, 0.125]], "relaxed_in": "r²SCAN", "starting_structure": "a calculated one from the Open Quantum Materials Database"}, "values": {"electronic_permittivity": null, "refractive_index": null, "principal_refractive_indices": null, "birefringence": null, "reflectance_below_the_gap": null, "electronic_polarisability_Å3_per_formula_unit": null, "electronic_permittivity_tensor": null, "born_charges_e": null}, "ground_state": {"method": "r²SCAN", "program": "dft", "energy_above_hull_meV_per_atom": 0, "magnetic_order": "none"}, "notes_on_the_results": {"notes": ["Those differ slightly, which adds to the error of any difference between the runs, and can by itself fail a check.", "The numbers that follow are only as calculated, and are too unsure to count as results. The response to a field didn't converge with the k-points of our usual mesh, and no finer one was run.", "Electronic permittivity ε∞, with the ions held: 16.99 in the plane of a and b and 17.26 along c, with a mean of 17.08. Well below the gap and above the vibrations, the mean gives a refractive index of 4.133, and the birefringence is 0.032, with the higher index for a field along c.", "Born charges in e, as means over directions: Zr +3.21 (principal values +2.86, +3.04 and +3.73), Ni −3.17, Ru −6.34, Bi +1.55.", "Where the gap without exact exchange is narrow or closed, as it is here, HSE06's electronic permittivity can be far off."]}, "run_times": {"this_property": ["HSE06 single point (12 atoms, 32 k-points): 24 s on 16 vCPUs (Intel Xeon).", "HSE06 DFPT permittivity and Born charges with their ground state (12 atoms, 32 k-points): 13 min on 32 vCPUs (Intel Xeon).", "r²SCAN DFPT permittivity and Born charges with their ground state (12 atoms, 32 k-points): 5.2 min on 4 vCPUs (Intel Xeon).", "r²SCAN DFPT permittivity and Born charges with their ground state (12 atoms, 5×5×5 k-mesh, further k-points of its own for the field's response): 49 s on 16 vCPUs (AMD EPYC).", "Together these used 7.7 vCPU-hours."]}}